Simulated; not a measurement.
{"formula": "Sr(ClO2)2", "space_group": "Ccce", "property": "band gap", "method": {"name": "HSE06, without phonons or spin–orbit coupling, but for the values that name the coupling", "program": "dft", "known_error": "In our tests on crystals other than halides to which it gave 4 to 6 eV, HSE06 missed 14 measured band gaps by 0.4 eV on average, nearly always too narrow, and 28 edges of absorption by as much, either way."}, "notes": ["HSE06's band edges were sought on its k-mesh, at points where the ground state's bands lie at or near their edges, and where its own levels pointed to a narrower gap. So a place that symmetry doesn't fix is usually taken from those bands, and is only rough.", "Coordinates of k are in the reciprocal axes of the conventional cell."], "values": {"band_gap_eV": 4.05, "gap_type": "indirect", "valence_top_at": "near k = (0, 0, 0.26)", "conduction_bottom_at": "zone-boundary point k = (0, 1, 0)", "least_direct_gap_eV": 4.1, "least_direct_gap_at": "zone-boundary point k = (0, 1, 0)", "band_gap_with_spin_orbit_eV": 4.05}, "structure": {"origin_choice": 2, "cell": {"a": 5.951, "b": 12.259, "c": 5.904}, "sites": [["Sr", "4a", 0, 0.25, 0.25], ["Cl", "8f", 0, 0.5713, 0.25], ["O", "16i", 0.1566, 0.1441, 0.5975]], "relaxed_in": "r²SCAN+rVV10", "starting_structure": "a measured one from the Crystallography Open Database"}, "ground_state": {"method": "r²SCAN+rVV10", "program": "dft", "energy_above_hull_meV_per_atom": 278, "band_gap_eV": 2.67, "magnetic_order": "none"}, "notes_on_the_results": {"notes": ["Spin–orbit coupling doesn't change the gap in r²SCAN on this structure, and so is taken not to change HSE06's.", "The remaining notes are on the crystal's structure and ground state.", "Its volume ends 6% smaller than in the measured structure from which it began. The calculation leaves out thermal and zero-point expansion."]}, "run_times": {"this_property": ["HSE06 single point with band energies (14 atoms, 48 k-points, bands at 5 k-points): 17 s on 16 vCPUs (AMD EPYC).", "r²SCAN single point, 2 runs (14 atoms): 9 s (48 k-points) and 13 s (200 k-points) on 4 vCPUs (AMD EPYC).", "r²SCAN single point with band energies, 2 runs (14 atoms, 48 k-points): 8 s (bands at 16 k-points) and 9 s (bands at 59 k-points) on 4 vCPUs (AMD EPYC).", "r²SCAN+SOC single point with band energies (14 atoms, 48 k-points, with a search for the band edges over many further k-points): 12 s on 16 vCPUs (AMD EPYC).", "Together these used 10 vCPU-minutes.", "Of these, the runs added for a study of the band edges with spin–orbit coupling (methods run: r²SCAN, r²SCAN+SOC) used 5.8 vCPU-minutes.", "A calculation may also rest on runs that weren't added for it."]}}